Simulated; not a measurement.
{"formula": "CoTe2I", "space_group": "C2/m", "property": "band gap", "method": {"name": "HSE06, without phonons or spin–orbit coupling", "program": "dft", "known_error": "In our tests HSE06 closed several narrow gaps, of up to 0.3 eV, and an optical one of 0.75 eV. A zero can also be false where the real crystal has a lower symmetry."}, "notes": ["The calculation keeps the crystal's symmetry, so it could miss a gap that needs orbitals or charges to order, or atoms to pair."], "caution": "The crystal's structure or ground state is in some doubt; see the notes after the results.", "values": {"band_gap_eV": 0.0, "band_gap_with_spin_orbit_eV": null}, "structure": {"cell": {"a": 13.393, "b": 3.722, "c": 8.583, "beta": 97.19}, "sites": [["Co", "4i", 0.1591, 0, 0.347], ["Te", "4i", 0.2093, 0, 0.6366], ["Te", "4i", 0.4721, 0, 0.6562], ["I", "4i", 0.1357, 0, 0.0467]], "relaxed_in": "r²SCAN+rVV10", "starting_structure": "a calculated one from the Alexandria database"}, "ground_state": {"method": "r²SCAN+rVV10", "program": "dft", "energy_above_hull_meV_per_atom": 56, "band_gap_eV": 0.0, "band_gap_with_spin_orbit_eV": 0.0, "magnetic_order": "none"}, "notes_on_the_results": {"notes": ["HSE06 with spin–orbit coupling wasn't run, since so plain a metal would have no gap with it either.", "The remaining notes are on the crystal's structure and ground state.", "The crystal's relaxation moved far from the starting structure."]}, "run_times": {"this_property": ["HSE06 single point with band energies (8 atoms, 80 k-points, bands at 6 k-points): 52 s on 16 vCPUs (Intel Xeon).", "HSE06 single point (8 atoms, 80 k-points): 31 s on 16 vCPUs (Intel Xeon).", "Together these used 22 vCPU-minutes."]}}